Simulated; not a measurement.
{"formula": "YAlSi", "space_group": "Cmcm", "property": "surface energy and work function", "of": {"face": "(0 0 1)", "termination": "half a plane of Al, with YSi at 1.43 Å beneath it as cut"}, "method": {"name": "r²SCAN on a slab", "program": "dft", "known_error": "In our r²SCAN tests, work functions were 0.2 eV too low on average and up to 0.7 (37 faces of 16 crystals), and five elements' mean surface energies within 21% of measurement; compounds' are untested."}, "notes": ["The surface stress is rough: in our test on one face of a metal, it went from 0.8 to 1.9 N/m with the mesh and the thickness.", "The cut leaves half of one plane on each side, and a face that ends in a whole plane can have very different values.", "The slab is bare and stoichiometric. A learned potential (PET-OMat) chose its cut and starting positions, from which r²SCAN relaxed it. A reconstruction may have been missed, and no other thickness was tried."], "structure": {"cell": {"a": 3.986, "b": 10.328, "c": 5.709}, "sites": [["Y", "4c", 0, 0.3052, 0.25], ["Al", "4a", 0, 0, 0], ["Si", "4c", 0, 0.5985, 0.25]], "relaxed_in": "r²SCAN", "starting_structure": "a measured one from the Crystallography Open Database", "slab": {"atoms": 36, "thickness_A": 17.1, "surface_cell": {"a": 3.99, "b": 10.33, "gamma": 90.0}}}, "values": {"surface_energy_J_per_m2": 1.26, "work_function_eV": 3.99, "tensile_surface_stress_averaged_over_directions_N_per_m": 1.1, "outer_atoms_move_out_from_slab_middle_A": {"Al": -0.17}}, "ground_state": {"method": "r²SCAN", "program": "dft", "energy_above_hull_meV_per_atom": 0, "magnetic_order": "none"}, "notes_on_the_results": {"notes": ["The cut breaks 14.6 Y–Al (3.17 to 3.46 Å), 9.7 Al–Si (2.65 Å), 9.7 Y–Si (3.02 Å), 9.7 Y–Y (3.66 Å) and 4.9 Al–Al (2.85 Å) bonds per nm², for the two new faces together.", "Another cut of this face gives 1.26 J/m², as the mean of its two sides."]}, "run_times": {"this_property": ["The learned potential PET-OMat, first guess at the structure, which DFT may not use (6 atoms): 8 s on 4 vCPUs (AMD EPYC).", "The learned potential PET-OMat, screening and relaxations of candidate slabs, 3 runs (at most 112 atoms): from 29 s (1 face) to 94 s (13 faces) on 16 vCPUs (Intel Xeon), summing to 2.6 min.", "r²SCAN relaxation in a fixed cell, 5 runs (cell with vacuum): from 94 s (18 atoms, 70 k-points, 5 steps) to 3.0 min (36 atoms, 35 k-points, 5 steps) on 16 vCPUs, summing to 11 min.", "r²SCAN single point, 10 runs: from 9 s (6 atoms, 2,352 k-points) to 59 s (36 atoms, 84 k-points, cell with vacuum) on 16 vCPUs, summing to 4.5 min.", "Together these used 4.8 vCPU-hours.", "These runs were for 5 cuts of its faces together."]}}